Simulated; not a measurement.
{"material": "ReO₃ on ZnO(0001)", "family": "contacts to zinc oxide and gallium oxide", "design": {"semiconductor": "ZnO", "face": "(0001)", "contact": "ReO3"}, "name": "ReO₃ on ZnO(0001)", "semiconductor": "ZnO", "semiconductor_face": "(0001)", "contact": "ReO3", "contact_structure": "relaxed from COD 1010031", "contact_space_group": "Pm-3m", "spin": "none, so any magnetic order is left out", "terminating_element": null, "segregated_element": null, "method": "Periodic cells of alternating semiconductor and contact, each with two interfaces and its own orientation of the contact, which takes the strain. The learned potential PET-MAD chose each cell's endings and arrangement. Our DFT code then relaxed all but the semiconductor's middle in r²SCAN (PAW, 480 eV). A barrier joins r²SCAN's Fermi level to the bulk's HSE06 band edges through the electrostatic potential in that middle, with spin–orbit coupling in the valence edge. It is the named face's, and the interface energy is the mean of that face's and the opposite one's. The interface energy is against the bulk semiconductor and the strained contact, whose strain energy is the learned potential's, at the chemical potentials given, which are in the middle of any range that is left free, and against the pure element for any added atoms. That with no reservoir has each cell at the potentials that favour it least, of those that the two crystals allow. A relaxation has settled once its forces are under 0.12 eV/Å and the next step promises under 0.03 eV, or once they are under 0.35 eV/Å and two steps have gained under 0.03 eV.", "check_against_measurements": {"summary": "This method failed its comparison with measurements on such contacts. Against published electron barriers of 28 contacts on ZnO and β-Ga₂O₃, it was 0.57 eV off (root mean square), and 0.28 eV too low on average. The difference between two contacts was 0.75 eV off, which is worse than the 0.25 eV of predicting none, as it makes barriers vary with the metal far more than measured ones do. Compounds and interface energies are unchecked. That comparison came before the search was made to favour stoichiometric faces, and a rerun of most of its cases was still worse than predicting none. The calculated gaps of ZnO and β-Ga₂O₃ are only 2.50 and 4.19 eV, against a measured 3.35 (as quoted in Allen's thesis, University of Canterbury, 2008) and 4.88 (as quoted by Mock et al., Physical Review B 96, 245205, 2017), so hole barriers are probably too low. So these values are this method's, and aren't known to be a real contact's.", "properties": {}}, "notes": ["on this polar face the barrier is rough, as the potential's slope in the semiconductor's middle is followed in a straight line to the face", "every interface is clean and at 0 K; the search lets the outer 3 to 4 Å of each crystal mix, which for a reactive metal can take up most or all of the contact, as that may be only 11 Å thick", "the search is short and can miss the lowest arrangement, and the barriers have no image lowering or band bending", "the k-mesh is shifted to leave out the zone's centre, so states at a band's very edge aren't sampled; a negative barrier means that the Fermi level lies in the band, and its size is rough", "VASP supplied the band edges' small steps from the k-mesh to the true extrema, and the spin–orbit shift", "the search could add or remove outer atoms, so the element that meets the contact needn't be the one that usually ends this face"], "caution": "Some of these results are doubtful; see the notes after them.", "electron_barrier_eV": -0.65, "hole_barrier_eV": 3.15, "hse06_band_gap_eV": 2.5, "interface_energy_J_per_m2": 0.77, "interface_energy_with_no_reservoir_J_per_m2": 1.32, "values_are": "means over the cells", "cells_without_a_result": 0, "barrier_standard_error_eV": 0.76, "barrier_standard_error_is": "from these cells' scatter", "chemical_potentials_against_the_elements_eV": {"Zn": -2.1, "O": -1.18, "Re": -3.53}, "cells": [{"contact_face": "(111)", "contact_strains_percent": [5.9, 5.9], "area_angstrom2": 27.3, "formula": "O48Re6Zn28", "electron_barrier_eV": -1.41, "hole_barrier_eV": 3.91, "interface_energy_J_per_m2": 0.72, "rough_electron_barrier_at_the_opposite_face_eV": 2.79, "k_mesh": [6, 6, 1], "largest_force_eV_per_angstrom": 0.083, "relaxation_settled": true, "thickest_mixed_layer_angstrom": 0.0, "contact_atoms": 24, "contact_atoms_over_3.6_angstrom_from_the_semiconductors": 18, "structure_from_the_learned_potential": {"lattice_angstrom": [[0.0, 5.61, 0.0], [-4.858, -2.805, 0.0], [-0.219, -1.849, 39.399]], "species": ["O", "O", "O", "Re", "O", "O", "O", "Zn", "O", "O", "Zn", "Zn", "Zn", "O", "O", "O", "O", "Zn", "Zn", "Zn", "O", "O", "O", "Zn", "Zn", "Zn", "O", "O", "O", "Zn", "Zn", "Zn", "O", "O", "O", "Zn", "Zn", "Zn", "O", "O", "O", "Zn", "Zn", "Zn", "O", "O", "O", "Zn", "Zn", "Zn", "O", "O", "O", "Zn", "Zn", "Zn", "O", "O", "O", "Zn", "Zn", "Zn", "O", "O", "O", "Re", "O", "O", "O", "Re", "O", "O", "O", "Re", "O", "O", "O", "Re", "O", "O", "O", "Re"], "cartesian_positions_angstrom": [[-3.279, 2.813, -15.509], [-0.783, 1.359, -15.513], [-0.775, 4.247, -15.517], [-1.624, 2.807, -14.296], [-2.389, 1.497, -13.427], [-0.099, 2.797, -13.438], [-2.365, 4.132, -13.432], [-3.244, 0.003, -12.529], [-3.24, 0.002, -10.662], [-0.001, 5.611, -10.589], [-3.246, 1.929, -10.113], [-1.566, 4.652, -10.113], [-0.05, 1.835, -10.112], [-1.621, 2.806, -10.536], [-1.63, -0.923, -8.075], [-3.244, 1.858, -8.075], [-4.846, -0.93, -8.074], [-1.622, 2.806, -7.547], [-0.002, 5.611, -7.529], [-3.241, 0.002, -7.501], [-3.239, 0.001, -5.494], [0.0, 0.001, -5.512], [-1.619, 2.806, -5.522], [-0.005, 1.869, -4.931], [-1.617, 4.671, -4.931], [-3.237, 1.875, -4.931], [0.0, 1.87, -2.929], [-1.619, 4.675, -2.929], [-3.239, 1.87, -2.929], [-3.239, 0.0, -2.296], [0.0, 0.0, -2.296], [-1.619, 2.805, -2.296], [-3.239, 0.0, -0.316], [0.0, 0.0, -0.316], [-1.619, 2.805, -0.316], [0.0, 1.87, 0.316], [-1.619, 4.675, 0.316], [-3.239, 1.87, 0.316], [0.0, 1.87, 2.296], [-1.619, 4.675, 2.296], [-3.239, 1.87, 2.296], [-3.239, 0.0, 2.929], [0.0, 0.0, 2.929], [-1.619, 2.805, 2.929], [-3.241, -0.001, 4.923], [-0.002, -0.0, 4.923], [-1.621, 2.804, 4.923], [-0.002, 1.868, 5.517], [-1.622, 4.673, 5.515], [-3.241, 1.868, 5.515], [-1.622, -0.937, 7.52], [-3.241, 1.868, 7.521], [-0.002, 1.868, 7.524], [-1.623, 2.803, 8.092], [-3.24, -0.002, 8.093], [-0.003, -0.005, 8.093], [-1.623, 2.8, 10.11], [-0.008, -0.006, 10.111], [-3.238, 0.002, 10.11], [-4.843, -0.93, 10.645], [-3.26, 1.878, 10.661], [-1.626, 4.65, 10.664], [-0.201, 1.72, 12.664], [-3.015, 1.772, 12.685], [-1.653, -0.692, 12.69], [-1.618, 0.937, 13.322], [-1.595, 0.953, 15.016], [-0.084, 3.766, 15.324], [-2.691, 3.763, 16.205], [-1.074, 3.768, 16.71], [-2.995, 0.966, 17.578], [-0.803, -0.412, 17.72], [-0.798, 2.344, 17.722], [-1.876, 0.961, 18.869], [-2.589, 2.338, 19.81], [-2.589, -0.414, 19.809], [-0.132, 0.964, 19.783], [-3.47, -1.846, 20.908], [-4.242, -0.457, 21.845], [-4.247, 2.382, 21.846], [-1.858, 3.762, 21.844], [-0.216, 3.762, 22.946]]}, "structure_relaxed_in_r2scan": {"lattice_angstrom": [[0.0, 5.61, 0.0], [-4.858, -2.805, 0.0], [-0.271, -1.775, 39.416]], "species": ["O", "O", "O", "Re", "O", "O", "O", "Zn", "O", "O", "Zn", "Zn", "Zn", "O", "O", "O", "O", "Zn", "Zn", "Zn", "O", "O", "O", "Zn", "Zn", "Zn", "O", "O", "O", "Zn", "Zn", "Zn", "O", "O", "O", "Zn", "Zn", "Zn", "O", "O", "O", "Zn", "Zn", "Zn", "O", "O", "O", "Zn", "Zn", "Zn", "O", "O", "O", "Zn", "Zn", "Zn", "O", "O", "O", "Zn", "Zn", "Zn", "O", "O", "O", "Re", "O", "O", "O", "Re", "O", "O", "O", "Re", "O", "O", "O", "Re", "O", "O", "O", "Re"], "cartesian_positions_angstrom": [[-3.261, 2.753, -15.523], [-0.762, 1.256, -15.54], [-0.797, 4.15, -15.538], [-1.629, 2.878, -14.308], [-2.357, 1.513, -13.469], [-0.108, 2.784, -13.45], [-2.386, 4.154, -13.424], [-3.253, 0.084, -12.566], [-3.246, 0.017, -10.684], [-0.004, 5.618, -10.59], [-3.25, 1.936, -10.102], [-1.58, 4.667, -10.117], [-0.046, 1.848, -10.121], [-1.625, 2.816, -10.523], [-1.634, -0.914, -8.085], [-3.247, 1.863, -8.077], [-4.845, -0.924, -8.087], [-1.62, 2.814, -7.545], [-0.005, 5.619, -7.523], [-3.243, 0.006, -7.49], [-3.24, 0.004, -5.493], [-0.002, 0.004, -5.515], [-1.62, 2.809, -5.527], [-0.008, 1.873, -4.928], [-1.617, 4.673, -4.928], [-3.238, 1.88, -4.929], [0.0, 1.87, -2.929], [-1.619, 4.675, -2.929], [-3.239, 1.87, -2.929], [-3.239, 0.0, -2.296], [0.0, 0.0, -2.296], [-1.619, 2.805, -2.296], [-3.239, 0.0, -0.316], [0.0, 0.0, -0.316], [-1.619, 2.805, -0.316], [0.0, 1.87, 0.316], [-1.619, 4.675, 0.316], [-3.239, 1.87, 0.316], [0.0, 1.87, 2.296], [-1.619, 4.675, 2.296], [-3.239, 1.87, 2.296], [-3.239, 0.0, 2.929], [0.0, 0.0, 2.929], [-1.619, 2.805, 2.929], [-3.238, -0.0, 4.932], [0.0, 0.001, 4.932], [-1.618, 2.805, 4.932], [0.001, 1.87, 5.515], [-1.619, 4.675, 5.512], [-3.238, 1.87, 5.51], [-1.617, -0.935, 7.525], [-3.236, 1.87, 7.523], [0.004, 1.87, 7.53], [-1.618, 2.805, 8.095], [-3.234, 0.003, 8.096], [0.003, -0.002, 8.095], [-1.616, 2.804, 10.119], [0.002, -0.003, 10.12], [-3.229, 0.008, 10.121], [-4.832, -0.923, 10.653], [-3.253, 1.885, 10.683], [-1.617, 4.652, 10.674], [-0.174, 1.727, 12.67], [-2.989, 1.783, 12.7], [-1.628, -0.689, 12.694], [-1.589, 0.941, 13.331], [-1.553, 0.95, 15.017], [-0.053, 3.754, 15.323], [-2.656, 3.758, 16.198], [-1.043, 3.756, 16.714], [-2.965, 0.939, 17.554], [-0.786, -0.433, 17.723], [-0.792, 2.332, 17.721], [-1.903, 0.955, 18.898], [-2.642, 2.33, 19.796], [-2.649, -0.412, 19.807], [-0.212, 0.94, 19.794], [-3.49, -1.838, 20.902], [-4.271, -0.474, 21.851], [-4.282, 2.364, 21.845], [-1.885, 3.754, 21.832], [-0.245, 3.813, 22.928]]}}, {"contact_face": "(100)", "contact_strains_percent": [5.9, 1.9], "area_angstrom2": 45.4, "formula": "O81Re11Zn46", "electron_barrier_eV": 0.11, "hole_barrier_eV": 2.39, "interface_energy_J_per_m2": 0.82, "rough_electron_barrier_at_the_opposite_face_eV": 1.96, "k_mesh": [6, 4, 1], "largest_force_eV_per_angstrom": 0.121, "relaxation_settled": true, "thickest_mixed_layer_angstrom": 0.0, "contact_atoms": 47, "contact_atoms_over_3.6_angstrom_from_the_semiconductors": 30, "structure_from_the_learned_potential": {"lattice_angstrom": [[0.0, 5.61, 0.0], [-8.097, -2.805, 0.0], [0.881, -1.879, 38.104]], "species": ["O", "O", "O", "O", "O", "Zn", "Re", "Re", "O", "O", "O", "O", "O", "O", "Zn", "Zn", "O", "O", "O", "Zn", "Zn", "Zn", "O", "O", "O", "O", "O", "Zn", "Zn", "Zn", "Zn", "Zn", "O", "O", "O", "O", "O", "Zn", "Zn", "Zn", "Zn", "Zn", "O", "O", "O", "O", "O", "Zn", "Zn", "Zn", "Zn", "Zn", "O", "O", "O", "O", "O", "Zn", "Zn", "Zn", "Zn", "Zn", "O", "O", "O", "O", "O", "Zn", "Zn", "Zn", "Zn", "Zn", "O", "O", "O", "O", "O", "Zn", "Zn", "Zn", "Zn", "Zn", "O", "O", "O", "O", "O", "Zn", "Zn", "Zn", "Zn", "Zn", "O", "O", "O", "O", "O", "Zn", "Zn", "Zn", "Zn", "Zn", "O", "O", "O", "Re", "Re", "O", "O", "Re", "O", "O", "O", "O", "O", "O", "O", "O", "O", "O", "O", "O", "O", "Re", "Re", "Re", "O", "O", "O", "O", "O", "O", "O", "O", "O", "Re", "Re", "Re"], "cartesian_positions_angstrom": [[-6.232, 2.818, -14.763], [-3.564, 0.007, -14.8], [-0.84, 2.807, -14.725], [-2.219, 1.422, -12.951], [-2.211, 4.289, -12.95], [-6.066, 2.782, -12.572], [-3.561, -0.018, -12.897], [-0.815, 2.767, -12.832], [-4.799, -1.268, -12.827], [-7.73, -1.307, -12.661], [-4.768, 1.28, -12.826], [-7.756, 1.272, -12.66], [-1.44, 2.816, -10.927], [-3.292, 0.01, -10.908], [-1.603, 4.716, -10.211], [-3.279, 1.954, -10.314], [-4.971, 2.814, -10.673], [0.019, 0.018, -10.354], [-6.453, 0.029, -10.316], [-8.001, -0.958, -9.959], [-4.9, -0.972, -10.065], [-6.501, 1.851, -9.916], [-1.68, 4.653, -8.205], [-3.214, 1.876, -8.305], [-0.042, 1.883, -7.978], [-4.802, -0.948, -8.072], [-6.453, 1.881, -7.919], [-0.05, 5.581, -7.537], [-4.797, 2.794, -7.501], [-6.455, -0.03, -7.506], [-1.67, 2.824, -7.51], [-3.222, 0.05, -7.54], [-6.469, -0.012, -5.493], [-3.23, 0.017, -5.551], [-4.834, 2.805, -5.508], [-0.02, -0.007, -5.518], [-1.638, 2.813, -5.526], [-0.004, 1.866, -4.935], [-4.846, -0.932, -4.921], [-6.481, 1.872, -4.944], [-1.626, 4.677, -4.911], [-3.235, 1.866, -4.897], [0.0, 1.87, -2.929], [-4.858, -0.935, -2.929], [-6.478, 1.87, -2.929], [-1.619, 4.675, -2.929], [-3.239, 1.87, -2.929], [-6.478, 0.0, -2.296], [-3.239, 0.0, -2.296], [-4.858, 2.805, -2.296], [0.0, 0.0, -2.296], [-1.619, 2.805, -2.296], [-6.478, 0.0, -0.316], [-3.239, 0.0, -0.316], [-4.858, 2.805, -0.316], [0.0, 0.0, -0.316], [-1.619, 2.805, -0.316], [0.0, 1.87, 0.316], [-4.858, -0.935, 0.316], [-6.478, 1.87, 0.316], [-1.619, 4.675, 0.316], [-3.239, 1.87, 0.316], [0.0, 1.87, 2.296], [-4.858, -0.935, 2.296], [-6.478, 1.87, 2.296], [-1.619, 4.675, 2.296], [-3.239, 1.87, 2.296], [-6.478, 0.0, 2.929], [-3.239, 0.0, 2.929], [-4.858, 2.805, 2.929], [0.0, 0.0, 2.929], [-1.619, 2.805, 2.929], [-6.472, -0.003, 4.918], [-3.241, 0.011, 4.908], [-4.858, 2.816, 4.907], [-0.001, -0.016, 4.91], [-1.627, 2.802, 4.919], [-0.0, 1.857, 5.506], [-4.845, -0.934, 5.544], [-6.466, 1.873, 5.525], [-1.634, 4.678, 5.526], [-3.256, 1.871, 5.544], [-6.442, 1.877, 7.511], [-1.656, 4.68, 7.513], [-8.095, -0.981, 7.489], [-4.819, -0.923, 7.527], [-3.283, 1.882, 7.528], [-4.867, 2.845, 8.208], [-3.236, 0.038, 8.204], [-6.476, -0.012, 8.062], [-1.623, 2.787, 8.055], [-8.098, 2.744, 8.103], [-4.9, 2.95, 10.224], [-3.205, 0.138, 10.22], [-6.517, -0.063, 10.017], [-1.581, 2.722, 10.011], [-8.102, 2.586, 10.087], [-4.856, -0.756, 10.83], [-3.253, 2.042, 10.818], [-8.095, -1.072, 10.519], [-1.678, 4.575, 10.719], [-6.426, 1.781, 10.746], [-2.744, 3.626, 12.205], [-5.333, 0.827, 12.226], [-7.992, -1.703, 12.349], [-2.682, 3.552, 14.062], [-5.368, 0.75, 14.092], [-4.004, 2.263, 14.08], [-4.036, -0.542, 14.079], [-8.074, -2.069, 14.082], [-1.289, -0.561, 14.008], [-6.749, 2.238, 14.058], [-6.658, -0.524, 14.186], [-1.38, 2.258, 14.128], [-8.061, -1.921, 15.934], [-5.328, 0.938, 15.952], [-2.661, 3.74, 15.924], [-6.705, -0.47, 17.798], [-4.0, 2.35, 17.81], [-1.298, -0.457, 17.8], [-1.278, 2.366, 17.782], [-6.673, 2.368, 17.819], [-3.971, -0.43, 17.807], [-8.016, -1.803, 17.812], [-5.306, 1.012, 17.831], [-2.615, 3.812, 17.782], [-8.08, -1.849, 19.683], [-5.371, 0.938, 19.678], [-2.659, 3.75, 19.656], [-6.789, -0.428, 21.528], [-4.075, 2.387, 21.485], [-1.376, -0.423, 21.507], [-1.378, 2.289, 21.514], [-6.792, 2.291, 21.522], [-4.076, -0.525, 21.49], [-8.229, -1.874, 21.519], [-5.548, 0.929, 21.617], [-2.833, 3.735, 21.49]]}, "structure_relaxed_in_r2scan": {"lattice_angstrom": [[0.0, 5.61, 0.0], [-8.097, -2.805, 0.0], [0.938, -1.864, 38.069]], "species": ["O", "O", "O", "O", "O", "Zn", "Re", "Re", "O", "O", "O", "O", "O", "O", "Zn", "Zn", "O", "O", "O", "Zn", "Zn", "Zn", "O", "O", "O", "O", "O", "Zn", "Zn", "Zn", "Zn", "Zn", "O", "O", "O", "O", "O", "Zn", "Zn", "Zn", "Zn", "Zn", "O", "O", "O", "O", "O", "Zn", "Zn", "Zn", "Zn", "Zn", "O", "O", "O", "O", "O", "Zn", "Zn", "Zn", "Zn", "Zn", "O", "O", "O", "O", "O", "Zn", "Zn", "Zn", "Zn", "Zn", "O", "O", "O", "O", "O", "Zn", "Zn", "Zn", "Zn", "Zn", "O", "O", "O", "O", "O", "Zn", "Zn", "Zn", "Zn", "Zn", "O", "O", "O", "O", "O", "Zn", "Zn", "Zn", "Zn", "Zn", "O", "O", "O", "Re", "Re", "O", "O", "Re", "O", "O", "O", "O", "O", "O", "O", "O", "O", "O", "O", "O", "O", "Re", "Re", "Re", "O", "O", "O", "O", "O", "O", "O", "O", "O", "Re", "Re", "Re"], "cartesian_positions_angstrom": [[-6.306, 2.82, -14.807], [-3.638, 0.016, -14.844], [-0.913, 2.822, -14.778], [-2.253, 1.448, -13.022], [-2.232, 4.33, -13.014], [-6.089, 2.753, -12.6], [-3.574, -0.036, -12.88], [-0.839, 2.734, -12.866], [-4.804, -1.283, -12.848], [-7.76, -1.336, -12.748], [-4.787, 1.263, -12.849], [-7.787, 1.244, -12.736], [-1.448, 2.814, -10.987], [-3.283, 0.01, -10.931], [-1.561, 4.724, -10.235], [-3.289, 1.961, -10.322], [-4.973, 2.823, -10.701], [0.053, 0.025, -10.479], [-6.452, 0.037, -10.388], [-7.98, -0.969, -9.974], [-4.92, -0.974, -10.054], [-6.496, 1.848, -9.918], [-1.657, 4.66, -8.238], [-3.207, 1.879, -8.321], [-0.032, 1.88, -8.003], [-4.802, -0.942, -8.073], [-6.455, 1.883, -7.933], [-0.044, 5.586, -7.512], [-4.79, 2.794, -7.5], [-6.453, -0.027, -7.485], [-1.659, 2.83, -7.52], [-3.207, 0.05, -7.549], [-6.467, -0.01, -5.49], [-3.223, 0.018, -5.564], [-4.828, 2.805, -5.515], [-0.018, -0.005, -5.514], [-1.634, 2.816, -5.541], [-0.005, 1.872, -4.927], [-4.837, -0.93, -4.919], [-6.473, 1.877, -4.934], [-1.627, 4.676, -4.906], [-3.228, 1.866, -4.897], [0.0, 1.87, -2.929], [-4.858, -0.935, -2.929], [-6.478, 1.87, -2.929], [-1.619, 4.675, -2.929], [-3.239, 1.87, -2.929], [-6.478, 0.0, -2.296], [-3.239, 0.0, -2.296], [-4.858, 2.805, -2.296], [0.0, 0.0, -2.296], [-1.619, 2.805, -2.296], [-6.478, 0.0, -0.316], [-3.239, 0.0, -0.316], [-4.858, 2.805, -0.316], [0.0, 0.0, -0.316], [-1.619, 2.805, -0.316], [0.0, 1.87, 0.316], [-4.858, -0.935, 0.316], [-6.478, 1.87, 0.316], [-1.619, 4.675, 0.316], [-3.239, 1.87, 0.316], [0.0, 1.87, 2.296], [-4.858, -0.935, 2.296], [-6.478, 1.87, 2.296], [-1.619, 4.675, 2.296], [-3.239, 1.87, 2.296], [-6.478, 0.0, 2.929], [-3.239, 0.0, 2.929], [-4.858, 2.805, 2.929], [0.0, 0.0, 2.929], [-1.619, 2.805, 2.929], [-6.472, -0.004, 4.923], [-3.24, 0.01, 4.912], [-4.857, 2.815, 4.911], [-0.001, -0.017, 4.914], [-1.625, 2.8, 4.924], [0.001, 1.856, 5.505], [-4.844, -0.934, 5.539], [-6.466, 1.873, 5.522], [-1.632, 4.677, 5.524], [-3.254, 1.872, 5.54], [-6.446, 1.877, 7.511], [-1.654, 4.677, 7.514], [-8.095, -0.985, 7.494], [-4.82, -0.922, 7.526], [-3.28, 1.884, 7.529], [-4.868, 2.846, 8.198], [-3.234, 0.039, 8.195], [-6.475, -0.012, 8.061], [-1.619, 2.786, 8.059], [-8.098, 2.741, 8.11], [-4.898, 2.948, 10.216], [-3.204, 0.14, 10.21], [-6.512, -0.058, 10.02], [-1.574, 2.723, 10.022], [-8.103, 2.586, 10.097], [-4.851, -0.758, 10.813], [-3.252, 2.043, 10.799], [-8.087, -1.072, 10.531], [-1.678, 4.58, 10.73], [-6.424, 1.786, 10.753], [-2.752, 3.647, 12.205], [-5.316, 0.835, 12.22], [-7.929, -1.714, 12.349], [-2.647, 3.453, 14.058], [-5.345, 0.661, 14.079], [-3.976, 2.22, 14.072], [-4.023, -0.57, 14.057], [-8.046, -2.168, 14.063], [-1.248, -0.625, 13.971], [-6.726, 2.175, 14.04], [-6.626, -0.576, 14.17], [-1.361, 2.201, 14.1], [-8.036, -1.934, 15.874], [-5.305, 0.936, 15.909], [-2.639, 3.753, 15.865], [-6.684, -0.455, 17.752], [-3.971, 2.374, 17.776], [-1.243, -0.391, 17.781], [-1.258, 2.447, 17.742], [-6.616, 2.401, 17.785], [-3.904, -0.395, 17.775], [-7.978, -1.764, 17.77], [-5.262, 1.092, 17.807], [-2.549, 3.866, 17.762], [-8.095, -1.811, 19.662], [-5.373, 0.949, 19.643], [-2.656, 3.773, 19.642], [-6.868, -0.376, 21.472], [-4.172, 2.423, 21.432], [-1.46, -0.375, 21.458], [-1.471, 2.283, 21.472], [-6.876, 2.29, 21.47], [-4.166, -0.533, 21.428], [-8.354, -1.856, 21.467], [-5.669, 0.954, 21.562], [-2.963, 3.752, 21.458]]}}], "notes_on_the_results": {"notes": ["at electron barriers under 0.37 eV the Fermi level is inside r²SCAN's own conduction band, whose electrons may hold the barrier up", "the search could add or remove atoms at the chemical potentials given, as if from a reservoir, and the interface energy includes what that gained; had the two crystals been their only source, with pure elements left over, the same cells would give 1.32 J/m², or less if those elements reacted in turn"]}, "run_times": ["structure search with the learned potential PET-MAD, 2 runs (82 to 138 atoms): 470 to 824 s each on 16 vCPUs (AMD EPYC).", "r²SCAN relaxation in our DFT code, 2 runs (82 to 138 atoms): 220 to 645 s each on 16 vCPUs (Intel Xeon).", "r²SCAN single point in our DFT code (82 atoms): 296 s on 16 vCPUs (Intel Xeon).", "r²SCAN single point in our DFT code (138 atoms): 231 s on 16 vCPUs (Intel Xeon)."]}